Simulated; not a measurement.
{"formula": "Zn2GaPN4", "space_group": "I-4", "property": "point defect", "of": {"defect": "interstitial H"}, "method": {"name": "DD-RSH-CAM supercell at one k-point, with the atoms held where r²SCAN left them after a search in PBEsol, and corrected for its size", "program": "VASP 6.6.1, with our DFT code for the band gap and the permittivities, and pydefect 0.10.1 for the correction", "known_error": "Hydrogen's levels were 0.13 eV from measured ones on average in eight semiconductors, though in wide gaps it came out deep where a shallow state is also seen."}, "notes": ["Charges from +1 to −1 were calculated, in a supercell of 80 atoms whose images lie 9.6 Å apart. There, at one mean-value k-point, away from Γ, VASP relaxed eleven defect structures with PBEsol, and then, with r²SCAN, the best at each charge that the defect held. A relaxation stops, often at its first step in the second functional, once it is predicted to gain under 4 meV more in the first or 8 meV in the second, and that gain is counted. One that runs out of steps may have up to 50 meV left. The size correction (after Kumagai and Oba) uses a static permittivity of 9.9 to 10.0 by axis.", "Only its likeliest places were calculated, so a lower one may have been missed. Only the nearest neighbours are listed, so longer bonds may be left out.", "The remaining notes are on the crystal's structure and ground state.", "The gap in r²SCAN is typically 20 to 30% too narrow, by our tests."], "caution": "The crystal's structure or ground state is in some doubt; see the notes after the results.", "values": {"host_band_gap_eV": 4.46, "stable_charges": [1, -1], "transition_levels": [{"charges": "+1/-1", "above_valence_band_eV": 3.54, "below_conduction_band_eV": 0.92}]}, "structure": {"cell": {"a": 4.471, "c": 8.479}, "sites": [["Zn", "2a", 0, 0, 0], ["Zn", "2c", 0, 0.5, 0.25], ["Ga", "2b", 0, 0, 0.5], ["P", "2d", 0, 0.5, 0.75], ["N", "8g", 0.2047, 0.7216, 0.6363]], "relaxed_in": "r²SCAN", "starting_structure": "a calculated one from the Alexandria database"}, "ground_state": {"method": "r²SCAN", "program": "our DFT code", "energy_above_hull_meV_per_atom": 12, "magnetic_order": "none"}, "notes_on_the_results": {"notes": ["VASP then ran DD-RSH-CAM on three of the defect's structures and on the perfect cell, with the atoms held. Those are the states that were stable in r²SCAN or might become so, and the hybrid hasn't tested any other charge. The valence-band top is the perfect cell's highest level, moved by r²SCAN's step from its k-point to the true top, and the gap of 4.5 eV is DD-RSH-CAM's by our DFT code. DD-RSH-CAM's share of exact exchange falls from 100% at short range to 20% at long range, which is the inverse of the crystal's electronic permittivity, and is half way between at 0.3 Å.", "As the Fermi level rises through the gap, the defect's charge goes from +1 to −1. (+1/−1) lies 3.54 eV above the valence-band top and 0.92 eV below the conduction-band bottom. It takes more than one electron at once (negative U), and there the charge 0 lies 0.88 eV higher by a hydrogen-like estimate.", "Counting from the valence-band top, the study from r²SCAN's energies, in HSE06's gap of 3.9 eV, has (+1/−1) at 3.03 eV. That puts (+1/−1) 0.86 eV below HSE06's conduction-band bottom.", "At a charge of +1, it has 1 N at 1.04 Å. At a charge of −1, it has 2 Zn at 1.67 to 1.78 Å and 1 Ga at 1.70 Å.", "The remaining notes are on the crystal's structure and ground state.", "The crystal lies 12 meV per atom above another structure of this formula, one from our own calculations in space group Pc."]}, "run_times": {"this_property": ["Our DFT code, r²SCAN DFPT permittivity and Born charges with their ground state (8 atoms, 5×5×5 k-mesh, further k-points of its own for the field's response): 16 s on 4 vCPUs (AMD EPYC).", "Our DFT code, RPA@r²SCAN dielectric matrix at one q-point with its ground state (8 atoms, 9 k-points, 761 empty bands, 150 eV screening cutoff): 13 s on 4 vCPUs (AMD EPYC).", "Our DFT code, DD-RSH-CAM single point (8 atoms, 5×5×5 k-mesh): 21 s on 16 vCPUs (AMD EPYC).", "Our DFT code, DD-RSH-CAM's screened stand-in single point with band energies (8 atoms, 5×5×5 k-mesh, bands at 3 k-points): 29 s on 16 vCPUs (AMD EPYC).", "Our DFT code, r²SCAN single point (8 atoms, 5×5×5 k-mesh): 6 s on 4 vCPUs (AMD EPYC).", "Our DFT code, HSE06 single point with band energies (8 atoms, 5×5×5 k-mesh, bands at 3 k-points): 32 s on 16 vCPUs (AMD EPYC).", "Our DFT code, r²SCAN single point with band energies (8 atoms, 245 k-points, bands at 4 k-points): 9 s on 4 vCPUs (AMD EPYC).", "Our DFT code, r²SCAN DFPT Γ-point phonons, permittivity and Born charges with their ground state (8 atoms, 5×5×5 k-mesh, further k-points of its own for the field's response): 9 s on 16 vCPUs (AMD EPYC).", "pydefect, finite-size charge corrections, 16 runs: 2 to 4 s each on 4 vCPUs (AMD EPYC), summing to 41 s.", "Its runs, timed or not, include those on the perfect crystal, and the semilocal search for the defect's structures."]}}